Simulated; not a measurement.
{"material": "amorphous Hf₅₁Al₃₄Ti₁₅ oxide", "nominal_atomic_percent": {"Al": 12.01, "Hf": 18.02, "O": 64.66, "Ti": 5.3}, "how_its_cells_were_made": "The learned potential PET-MAD-S 1.6 cooled 6 melts of about 100 atoms (starting temperature 4200 to 4400 K) at 93 to 96 K/ps, with its pressure corrected to DFT's, to 45% of their starting temperature, and then to 300 K in a few ps. VASP, in r²SCAN+rVV10 without spin, then relaxed each glass's atoms and volume at 0 K. Springs kept the hot anions from pairing. So fast a quench leaves more disorder than a real glass has, and the composition may really crystallise or unmix.", "cell": "Number 2 of 6. One cell's values scatter about the glass's.", "atoms_in_the_cell": {"Al": 12, "Hf": 18, "O": 64, "Ti": 5}, "structure": {"method": "A learned potential's quench, last relaxed in r²SCAN+rVV10 by our DFT code.", "cubic_cell_side_angstrom": 10.553, "positions_angstrom": {"Al": [[9.7, 3.05, 7.49], [3.18, 4.9, 4.12], [3.7, 6.45, 7.68], [6.19, 9.11, 6.38], [9.04, 5.57, 9.18], [1.82, 2.74, 1.1], [5.63, 6.52, 9.47], [2.12, 7.38, 5.49], [2.0, 3.81, 6.98], [7.27, 0.41, 9.74], [9.58, 8.76, 9.28], [0.65, 5.61, 1.91]], "Hf": [[3.23, 9.89, 6.41], [4.37, 0.9, 1.27], [8.87, 0.4, 6.73], [10.38, 4.89, 4.63], [9.74, 10.49, 1.11], [9.43, 3.09, 0.46], [4.83, 7.43, 3.81], [6.93, 5.78, 6.35], [2.43, 8.46, 1.85], [8.36, 7.38, 3.55], [1.36, 0.9, 9.15], [0.56, 9.78, 4.34], [3.79, 3.37, 9.4], [4.27, 9.19, 9.43], [9.6, 7.36, 6.65], [3.23, 1.94, 4.33], [6.75, 8.79, 1.31], [6.16, 2.01, 6.73]], "O": [[9.33, 1.61, 2.28], [2.7, 10.22, 8.32], [6.28, 4.66, 2.35], [7.29, 0.75, 8.04], [7.31, 6.92, 1.79], [8.17, 9.39, 10.24], [9.67, 0.55, 4.88], [5.45, 6.13, 7.69], [2.97, 1.71, 10.33], [6.66, 8.73, 3.57], [3.91, 5.89, 2.71], [9.4, 9.25, 7.59], [8.78, 9.07, 2.16], [5.08, 9.59, 7.63], [6.44, 0.19, 2.01], [8.63, 5.52, 7.41], [5.92, 8.13, 10.14], [5.58, 0.12, 10.24], [2.62, 1.87, 2.39], [4.95, 2.72, 0.89], [4.61, 8.38, 2.05], [1.52, 5.17, 3.5], [0.55, 1.69, 0.31], [9.86, 6.14, 2.95], [2.7, 3.62, 5.39], [2.23, 2.54, 8.17], [8.39, 2.44, 6.44], [2.99, 4.88, 7.99], [2.05, 0.51, 5.06], [2.43, 8.23, 3.88], [5.32, 2.75, 8.32], [0.7, 6.4, 5.86], [4.42, 0.51, 3.34], [4.46, 1.23, 5.91], [8.75, 6.14, 5.18], [8.37, 3.95, 3.95], [3.12, 7.88, 6.91], [6.38, 6.26, 4.42], [7.35, 7.83, 6.57], [9.9, 7.11, 8.82], [9.59, 8.49, 4.8], [7.01, 10.54, 5.69], [0.25, 9.79, 9.99], [5.22, 5.17, 0.01], [0.49, 3.89, 1.47], [8.62, 1.25, 10.43], [7.53, 3.45, 0.69], [9.56, 3.78, 9.07], [7.33, 5.96, 9.6], [4.41, 3.59, 3.58], [1.26, 8.96, 6.03], [3.86, 7.21, 9.29], [0.12, 2.92, 4.22], [0.87, 9.8, 2.31], [1.44, 6.98, 1.17], [2.87, 4.15, 0.6], [0.3, 3.99, 6.6], [10.35, 1.37, 7.84], [3.15, 9.83, 0.49], [4.82, 9.04, 5.18], [3.57, 6.24, 5.22], [6.19, 3.9, 5.82], [9.25, 5.32, 0.46], [6.81, 1.9, 4.05]], "Ti": [[6.13, 0.05, 3.82], [4.52, 4.46, 1.59], [9.11, 2.18, 3.97], [7.37, 5.22, 0.79], [6.49, 3.74, 3.92]]}}, "density": {"method": "The volume that VASP's r²SCAN+rVV10 gave after the learned potential's quench.", "known_error": "It was 4% from the measured density (root mean square) in 45 oxide glasses and dense films.", "g_per_cm3": 6.78}, "thermal_conductivity": {"method": "Calculated by the harmonic theory of Allen and Feldman, in r²SCAN+rVV10 without spin, by our plane-wave PAW DFT code. That relaxed the cell's atoms again at its volume, to 0.003 eV/Å, and found its force constants by perturbation theory, at 500 eV and Γ. They were interpolated to 4×4×4 wavevectors, with the long-ranged forces of the Born charges. A mode's diffusivity sums its couplings to the others by the heat flux, and we gave that sum's delta function a Gaussian's standard deviation of 1.3 meV, which is four spacings of the lower half of the modes. The modes have Bose–Einstein statistics, and the structure is frozen at every temperature. Anharmonicity, the long free paths of sound waves, any electrons' heat and a film's interfaces are left out.", "known_error": "It usually reads low, and it failed its check on films. For about 55 bulk oxide glasses at room temperature, it gave a median 0.8 of the measured value, and 0.65 to 1.1 for eight in ten. About a quarter of those were measured as diffusivities, which we multiplied by our own heat capacities. For 19 oxide and nitride films the median was 0.8 too, but that range was 0.5 to 1.6, and it predicted the changes between one laboratory's films no better than assuming none. In–Zn and In–Ga–Zn oxides read 0.45 to 0.75, and no oxide of Hf or Zr could be checked. Other temperatures are nearly unchecked, and the cold values can be much lower still, as Si₃N₄'s was at 100 K.", "cautions": ["Some of these results are doubtful; see the notes after them."], "at_300_k_w_per_m_k": 0.869, "along_x_y_and_z_at_300_k_w_per_m_k": [0.854, 0.873, 0.88], "by_temperature_w_per_m_k": {"100 K": 0.391, "150 K": 0.561, "200 K": 0.694, "250 K": 0.795, "300 K": 0.869, "400 K": 0.966, "500 K": 1.02, "600 K": 1.06}, "notes_on_the_results": {"cautions": ["In this cell, some interpolated modes away from Γ are imaginary, and are left out."]}}, "dielectric_response": {"method": "Perturbation theory in r²SCAN+rVV10 by our DFT code, on a shifted 2×2×2 mesh, with the ions' part from the harmonic modes at Γ. One soft mode can dominate that part in a cell.", "known_error": "These weren't themselves checked against measurements. In 356 oxide cells both constants were a median 2% above those of a method in VASP, whose static constant erred by about 25% against measured oxides. That one was 1.6 to 1.8 times too high for five of nine films with much La or Zr, and only 0.4 to 0.6 of the four highest measured constants, those of Nb₂O₅, SrTa₂O₆, LaLuO₃ and a bismuth borate.", "electronic_dielectric_constant": 3.97, "static_dielectric_constant": 17.1, "mean_born_charges_e": {"Al": 2.97, "Hf": 4.86, "O": -2.29, "Ti": 4.64}}, "run_times": ["r²SCAN+rVV10 relaxation, perturbation theory with a field and Allen–Feldman sums in our DFT code (99 atoms): 606 s on 16 vCPUs (AMD EPYC)."]}